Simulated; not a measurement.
{"formula": "Co(O2)F2", "space_group": "P2/c", "property": "phonon spectrum", "method": {"name": "harmonic phonons by finite displacements in r²SCAN+U+rVV10", "program": "The DFT code for the forces and phonopy 4.13 for the interpolation, with our own scripts for the force constants and sums", "known_error": "In our tests of r²SCAN on magnetic insulators, mostly with a U, the highest optical frequency at Γ, without any longitudinal shift, was typically 1% from the measured one and at worst 35% (17 crystals), and the entropy, which lacks the spins' part, up to 22% too low (4)."}, "notes": ["The force constants are from frozen waves at 12 distinct wavevectors, on a superlattice that is at least 10 Å across. One further wave was calculated apart, and the interpolation doesn't use it.", "Its magnetic state has less symmetry than its space group, as has any distortion that comes with it, which can split modes, and where it makes two kinds of one named point, the softer is listed.", "The LO–TO splitting is from Born charges and ε∞ found by perturbation theory with PBEsol+U, on the crystal as relaxed in PBEsol+U, with a U of 3.32 eV on Co, so the longitudinal modes and the highest frequency are less sure than the rest.", "The sums over the modes are given whether or not the crystal survives to each temperature, and leave out anharmonicity, thermal expansion and the spins' part.", "An instability between the calculated wavevectors could be missed, as could a weak one to a uniform strain.", "The Debye temperature is that of a Debye spectrum with the same mean frequency, and can lie far from the usual one, which rests on the sound waves.", "Wavevectors q are in the reciprocal axes of the conventional cell.", "The remaining notes are on the crystal's structure and ground state.", "A non-collinear magnetic order, of which none was calculated, may be lower.", "In our tests on oxides, the gap in r²SCAN with a U missed measured ones by 0.5 eV on average, and was about as often too wide as too narrow.", "r²SCAN+U+rVV10 can choose the wrong magnetic order, or give one to a crystal that really has none."], "caution": "Some of these results are doubtful; see the notes after them.", "structure": {"cell": {"a": 7.943, "b": 3.14, "c": 5.45, "beta": 90.67}, "sites": [["Co", "2e", 0, 0.2494, 0.25], ["O", "4g", 0.4241, 0.3078, 0.2481], ["F", "4g", 0.1192, 0.25, 0.9187]], "relaxed_in": "r²SCAN+U+rVV10 (U = 2.3 eV on Co)", "starting_structure": "a calculated one from the Alexandria database"}, "values": {"has_imaginary_modes": null, "highest_frequency_cm-1": 1615, "optical_frequencies_at_gamma_cm-1": [33, 38, 58, 70, 85, 85, 95, 101, 102, 112, 117, 166, 240, 246, 278, 299, 302, 348, 358, 361, 372, 374, 388, 402, 423, 1586, 1615], "frequencies_at_zone_boundary_cm-1": {"q = (1/2, 0, 0)": [15, 18, 30, 33, 41, 59, 71, 74, 88, 93, 102, 102, 112, 118, 166, 240, 246, 278, 299, 302, 348, 358, 361, 374, 388, 402, 417, 423, 1586, 1615], "q = (0, 0, 1/2)": [43, 43, 52, 52, 66, 67, 73, 73, 85, 86, 101, 101, 128, 128, 164, 164, 285, 285, 318, 318, 336, 336, 371, 371, 376, 376, 461, 461, 1600, 1600], "q = (1/2, 0, 1/2)": [44, 44, 53, 53, 70, 70, 71, 71, 83, 83, 101, 101, 127, 127, 164, 164, 285, 285, 320, 320, 340, 340, 371, 371, 376, 376, 454, 454, 1600, 1600], "q = (0, 1/2, 1/2)": [47, 47, 71, 72, 76, 77, 90, 90, 94, 94, 124, 124, 165, 165, 240, 240, 245, 245, 280, 280, 348, 348, 386, 386, 403, 403, 424, 424, 1585, 1585], "q = (1/2, 1/2, 1/2)": [47, 47, 71, 72, 78, 78, 90, 90, 94, 94, 124, 124, 165, 165, 240, 240, 245, 245, 280, 280, 348, 348, 386, 386, 404, 404, 424, 424, 1585, 1585], "q = (1/2, 1/2, 0)": [57, 59, 65, 73, 76, 78, 84, 85, 88, 89, 111, 134, 193, 194, 216, 218, 270, 270, 300, 302, 309, 312, 386, 389, 391, 395, 435, 435, 1575, 1596], "q = (0, 1/2, 0)": [57, 59, 65, 70, 74, 78, 82, 86, 87, 89, 111, 134, 193, 194, 216, 218, 269, 270, 300, 302, 309, 312, 386, 389, 391, 394, 435, 436, 1575, 1596]}, "dispersion_cm-1": {"(ζ, 0, 0)": {"ζ = 0": [0, 0, 0, 33, 38, 58, 69, 85, 85, 95, 102, 107, 112, 117, 166, 240, 247, 278, 299, 302, 348, 358, 361, 374, 388, 402, 407, 423, 1586, 1615], "ζ = 1/4*": [10, 12, 27, 32, 36, 58, 70, 80, 86, 95, 102, 104, 112, 118, 166, 240, 247, 278, 299, 302, 348, 358, 361, 374, 388, 402, 412, 423, 1586, 1615], "ζ = 1/2": [15, 18, 30, 33, 41, 59, 71, 74, 88, 93, 102, 102, 112, 118, 166, 240, 246, 278, 299, 302, 348, 358, 361, 374, 388, 402, 417, 423, 1586, 1615]}, "(0, ζ, 0)": {"ζ = 0": [0, 0, 0, 33, 38, 58, 69, 85, 85, 95, 101, 102, 112, 117, 166, 240, 246, 278, 299, 302, 348, 358, 372, 374, 388, 402, 423, 456, 1586, 1615], "ζ = 1/4": [38, 42, 47, 60, 64, 79, 84, 88, 92, 94, 104, 114, 123, 142, 214, 228, 269, 283, 304, 306, 317, 332, 372, 376, 392, 393, 426, 464, 1580, 1605], "ζ = 1/2": [57, 59, 65, 70, 74, 78, 82, 86, 87, 89, 111, 134, 193, 194, 216, 218, 269, 270, 300, 302, 309, 312, 386, 389, 391, 394, 435, 436, 1575, 1596]}, "(0, 0, ζ)": {"ζ = 0": [0, 0, 0, 33, 38, 58, 69, 85, 85, 95, 102, 103, 112, 119, 166, 240, 246, 278, 299, 302, 348, 361, 372, 374, 388, 402, 423, 451, 1607, 1615], "ζ = 1/4*": [18, 32, 44, 54, 54, 66, 74, 81, 86, 87, 92, 94, 123, 128, 144, 218, 262, 295, 300, 307, 340, 361, 364, 372, 384, 387, 444, 459, 1603, 1608], "ζ = 1/2": [43, 43, 52, 52, 66, 67, 73, 73, 85, 86, 101, 101, 128, 128, 164, 164, 285, 285, 318, 318, 336, 336, 371, 371, 376, 376, 461, 461, 1600, 1600]}}, "density_of_states": {"bin_width_cm-1": 100, "percent_of_modes": [34, 14, 14, 23, 7, 0, 0, 0, 0, 0, 0, 0, 0, 0, 0, 5, 2]}, "mean_frequency_cm-1": 301, "mean_frequency_by_element_cm-1": {"Co": 214, "O": 332, "F": 313}, "debye_temperature_of_the_mean_frequency_K": 577, "widest_gap_cm-1": 1110, "branch_groups": [{"branches": 28, "range_cm-1": [0, 465], "kinetic_energy_percent": {"F": 43, "O": 36, "Co": 21}}, {"branches": 2, "range_cm-1": [1575, 1615], "kinetic_energy_percent": {"O": 100}}], "zero_point_energy_meV_per_atom": 56.0, "vibrational_free_energy_meV_per_atom": {"50 K": 55, "100 K": 51, "200 K": 32, "298 K": 5, "600 K": -118, "1000 K": -337}, "vibrational_entropy_J_per_K_mol_atoms": {"50 K": 5.0, "100 K": 11.9, "200 K": 22.9, "298 K": 30.8, "600 K": 46.3, "1000 K": 58.4}, "isochoric_heat_capacity_J_per_K_mol_atoms": {"50 K": 7.5, "100 K": 12.8, "200 K": 18.6, "298 K": 20.9, "600 K": 23.2, "1000 K": 24.1}, "isochoric_specific_heat_at_298_K_J_per_g_K": 0.81, "mean_on_site_force_constant_N_per_m": {"Co": 217, "O": 404, "F": 120}, "rms_displacement_along_one_axis_at_298_K_Å": null, "rms_displacement_along_one_axis_at_0_K_Å": null, "rms_displacement_by_axis_at_298_K_Å": null}, "ground_state": {"method": "r²SCAN+U+rVV10", "program": "dft", "energy_above_hull_meV_per_atom": 8, "magnetic_order": "antiferromagnetic"}, "notes_on_the_results": {"notes": ["No mode is imaginary at the wavevectors that were calculated. Between them the interpolation dips to 37i cm⁻¹ in a few modes, which is probably its own error. Calculated directly at q = (0, 1/5, 1/5), where it gave 31i, the lowest mode is 34 cm⁻¹. At its other dips, calculated directly, the lowest mode is 33 cm⁻¹ at q = (2/5, 1/5, −1/5). The interpolation dips at q = (1/8, 0, −1/8) too, where there is no direct result.", "The optical frequencies at Γ are without the shift of the longitudinal modes, which takes none above the highest.", "The zone's boundary is listed only where a wave doubles the cell. The softest mode there has 61% of its kinetic energy on Co and 39% on F, and moves the atoms mostly along b.", "The displacements are unsettled and may be far off, and the sums at 50 to 200 K are less sure than the rest, since they rest on the longest waves, which the interpolation makes too soft.", "A mode at Γ or on the zone's boundary is too soft, beside the calculation's noise, to be sure of its frequency or that it's real.", "The forces are those of its calculated antiferromagnetic order at 0 K.", "The dispersion's lines are in the reciprocal axes of the conventional cell, and run from Γ up to the wave that doubles the primitive cell. A point with * is interpolated, which is least sure for the lowest branches, and can make a real mode imaginary. At ζ = 0 the longitudinal modes have their shift for that direction. The moments make some equivalent directions unlike. Each line is only one of those, and its indices don't say which. Here the interpolation may well make the lowest modes too soft.", "The remaining notes are on the crystal's structure and ground state.", "The crystal's relaxation began in space group P-1 with 5 atoms in the primitive cell, and didn't keep that symmetry.", "The crystal holds O₂ or O₃ units that are hardly reduced. They gain from oxygen's fitted energy without having reacted, so it looks more stable than it is."]}, "run_times": {"this_property": ["r²SCAN+U+rVV10 single point, 228 runs (spin-polarised): from 9 s (20 atoms, 64 k-points) to 4.4 min (100 atoms, 12 k-points) on 16 vCPUs, summing to 4.5 h.", "PBEsol+U single point, 4 runs (20 atoms, spin-polarised): from 14 s (18 k-points, light settings) to 23 s (36 k-points) on 4 vCPUs (Intel Xeon), summing to 72 s.", "PBEsol+U search for the lowest filling of the orbitals, 2 runs (20 atoms, 12 k-points, spin-polarised, light settings): 30 to 52 s each on 4 vCPUs (Intel Xeon).", "PBEsol+U relaxation, unconverged (20 atoms, 36 k-points, spin-polarised, 30 steps): 58 s on 16 vCPUs (AMD EPYC).", "PBEsol+U relaxation, 2 runs (20 atoms, spin-polarised, 2 steps): 11 s (32 k-points) and 21 s (140 k-points) on 16 vCPUs.", "PBEsol+U single point with band energies, 2 runs (20 atoms, 140 k-points, spin-polarised): 25 s (bands at 107 k-points) and 31 s (bands at 61 k-points) on 16 vCPUs.", "PBEsol+U DFPT permittivity and Born charges with their ground state (20 atoms, 60 k-points, further k-points of its own for the field's response, spin-polarised): 2.5 min on 16 vCPUs (AMD EPYC).", "phonopy, phonon spectrum and thermal properties from given force constants (10 atoms): 4 s on 4 vCPUs (AMD EPYC).", "phonopy, phonon density of states from given force constants (10 atoms): 3 s on 4 vCPUs (AMD EPYC).", "phonopy, phonon dispersion from given force constants (10 atoms): 2 s on 4 vCPUs (AMD EPYC).", "Together these used 73 vCPU-hours."]}}